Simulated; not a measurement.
{"formula": "Ag3Zn4Al2", "space_group": "C2/m", "property": "electric field gradients and quadrupole couplings", "method": {"name": "r²SCAN", "program": "dft", "known_error": "In our tests on 74 crystals, 83 quadrupole couplings of various elements lay typically 10% from the measured ones, and within 25% four times in five, though small ones can be far off."}, "notes": ["The gradients are for atoms at rest. Vzz is the tensor's principal value of largest size. A coupling is the size of eQVzz/h, for the isotope's tabulated quadrupole moment Q (Stone, IAEA, INDC(NDS)-0833, 2021). A site's number counts its element's sites in the structure's order."], "caution": "Some of these results are doubtful; see the notes after them.", "structure": {"cell": {"a": 12.188, "b": 3.836, "c": 6.463, "beta": 112.3}, "sites": [["Ag", "2a", 0, 0, 0], ["Ag", "4i", 0.1179, 0, 0.6722], ["Zn", "4i", 0.2211, 0, 0.3392], ["Zn", "4i", 0.4422, 0, 0.6608], ["Al", "4i", 0.3365, 0, 0.9966]], "relaxed_in": "r²SCAN", "starting_structure": "a calculated one from the Alexandria database"}, "values": {"sites": {"Ag1": {"Vzz_1e21_V_per_m2": -3.1, "asymmetry": 0.15}, "Ag2": {"Vzz_1e21_V_per_m2": -2.64, "asymmetry": 0.25}, "Zn1": {"Vzz_1e21_V_per_m2": -1.61, "asymmetry": 0.84, "isotope": "67Zn", "quadrupole_coupling_size_MHz": 4.75, "highest_NQR_line_MHz": 1.29}, "Zn2": {"Vzz_1e21_V_per_m2": -1.22, "asymmetry": 0.8, "isotope": "67Zn", "quadrupole_coupling_size_MHz": 3.61, "highest_NQR_line_MHz": 0.986}, "Al": {"Vzz_1e21_V_per_m2": -0.9, "asymmetry": 0.96, "Vzz_axis": "along its bonds to Ag and Zn", "isotope": "27Al", "quadrupole_coupling_size_MHz": 3.18, "highest_NQR_line_MHz": 0.845}}}, "ground_state": {"method": "r²SCAN", "program": "dft", "energy_above_hull_meV_per_atom": 53, "magnetic_order": "none"}, "notes_on_the_results": {"notes": ["By Löwdin's projections, Al's p orbital along the axis of Vzz holds 1.04 electrons, and the two across it 0.96 each on average. These counts move charge from anions to cations, so they compare only between sites with like neighbours, and to about 0.03 electron. In our tests an imbalance of under 0.2 electron followed the gradient poorly.", "At Ag1, Ag2, Zn1 and Zn2, a coarser mesh of k-points may change the gradient by up to a quarter, or by 0.04 × 10²¹ V/m² where it is small.", "Where the asymmetry is near 1, Vzz's sign and axis say little."]}, "run_times": {"this_property": ["r²SCAN single point with electric field gradients, 2 runs (9 atoms): 25 s (1,470 k-points) and 47 s (3,159 k-points) on 16 vCPUs (AMD EPYC).", "r²SCAN single point (9 atoms, 784 k-points): 16 s on 16 vCPUs (AMD EPYC).", "Together these used 23 vCPU-minutes."]}}